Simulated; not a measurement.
{"formula": "ScNbB3", "space_group": "Cmcm", "property": "orbital make-up of the electronic states", "method": {"name": "r²SCAN, with Löwdin's projections of the states", "program": "our DFT code", "known_error": "In our tests on 61 crystals, our DFT code and VASP agreed within 0.05 eV on a centre and 1 point on a share nine times in ten, but another choice of orbitals often changes a share by 10 to 60% of itself, and typically moves a centre by 0.1 eV, or by 0.3 for an early metal's d and 0.7 for a metal's p."}, "notes": ["Our DFT code projects the states on free atoms' orbitals, made orthogonal by Löwdin's method, and our own script averages over energy, so counts and shares are approximate.", "A shell's centre is the mean energy of the middle 80% of its filled states, over all its element's atoms, and its marks are the means around their 10% and 90% points. Its count includes its share of the bonds, so a formally empty shell has one too.", "Energies are from the Fermi level, and states are counted down to −17 eV. A shell may have gaps between its marks, so its centre is a mean and needn't be a level. Weight in a distant band can pull a mark far out, and the centre too.", "Densities of states are of both spins, and are converged to about 5%, except beside narrow peaks and in dips. Those at the Fermi level are averaged over about 0.1 eV, so beside a steep edge they take in its tail.", "The rest of the states lies in shells that aren't named, such as most elements' outer s, or in no orbital, as between the atoms. Most metals' empty p shells aren't projected on, so their neighbours' counts and shares take in part of that weight.", "The d shell of Sc is wide enough to take in part of the neighbours' states, so its weight in the filled states and at the Fermi level can be too high."], "structure": {"cell": {"a": 3.423, "b": 19.66, "c": 3.126}, "sites": [["Sc", "4c", 0, 0.07, 0.25], ["Nb", "4c", 0, 0.7965, 0.25], ["B", "4c", 0, 0.3844, 0.25], ["B", "4c", 0, 0.4773, 0.25], ["B", "4c", 0, 0.6651, 0.25]], "relaxed_in": "r²SCAN", "starting_structure": "a calculated one from the Alexandria database"}, "values": {"filled_shells": {"Sc 3d": {"electrons_per_atom": 1.9, "centre_eV": -2.71, "lower_mark_eV": -8.3, "upper_mark_eV": -0.3}, "Nb 4d": {"electrons_per_atom": 4.0, "centre_eV": -2.65, "lower_mark_eV": -6.5, "upper_mark_eV": -0.7}, "B 2p": {"electrons_per_atom": 2.5, "centre_eV": -3.79, "lower_mark_eV": -8.2, "upper_mark_eV": -1.4}}, "states_at_the_fermi_level_per_eV_per_atom": 0.29, "mean_states_per_eV_per_atom_in_ranges_from_the_fermi_level": {"−1.5 to 0 eV": 0.34, "−0.3 to 0 eV": 0.3, "0 to 0.3 eV": 0.26, "0 to 1.5 eV": 0.22}, "shares_at_the_fermi_level_percent": {"Nb 4d": 39, "Sc 3d": 37, "B 2p": 20, "the rest": 4}, "states_at_the_fermi_level_per_eV_per_atom_of_its_element": {"Sc 3d": 0.54, "Nb 4d": 0.56, "B 2p": 0.094}}, "ground_state": {"method": "r²SCAN", "program": "our DFT code", "energy_above_hull_meV_per_atom": 26, "magnetic_order": "none"}, "notes_on_the_results": {"notes": ["Within 1.5 eV of the Fermi level the density of states, per eV and atom and averaged over about 0.1 eV, is highest (0.64) at the lower end of that range. Within 1.5 eV of the Fermi level it is lowest (0.13) at +0.85 eV."]}, "run_times": {"this_property": ["Our DFT code, r²SCAN single point with density of states (10 atoms, 11×11×11 k-mesh, 7,581-point k-mesh for the density of states): 33 s on 16 vCPUs (AMD EPYC)."]}}